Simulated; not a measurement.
{"property": "energy of a planar fault", "host": "InP", "host_structure": "zinc-blende", "fault": "coherent twin boundary on (1 1 1)", "condition": "+3% of normal strain", "series": ["The coherent twin boundary on (1 1 1) in zinc-blende InP, by normal strain"], "definition": "The energy is the excess over the perfect crystal, for each unit of the fault's area. The twin is a rotated one, which keeps the crystal's polarity. The strain lies along the normal, with the plane's lattice held. Every functional's energy is at r²SCAN's constant normal stress, and counts the work done against that, which is most of the strain's effect, so their agreement on it says little.", "method": "r²SCAN in our DFT code, with plane waves and PAW, in a periodic cell of 40 atoms with no vacuum, and two boundaries in its 70 Å. The stacking defines the structure, so none was searched for. The atoms and the cell relaxed along the normal, keeping the threefold symmetry. The plane waves faded out smoothly about a cutoff of 360 eV, with Gaussian smearing of 0.01 eV, and energies are taken to zero width. It was relaxed on 7×7×1 k-points, and its energy is on 11×11×1. Our DFT code's search for lower electronic states ran on each final structure, and included magnetic ones. HSE06, PBEsol and LDA repeated it as single points on r²SCAN's structures, at 300, 300 and 300 eV. The structures were scaled by 0.995 for PBEsol and 0.987 for LDA, which brings the pure host to that functional's own volume. HSE06 took the coarser mesh, and its energies add r²SCAN's change from that to the finer one. TASK gave band edges alone. As one of a random few per cent, r²SCAN's single points were repeated in VASP 6.6.1, at 520 eV and from our DFT code's moments, on the coarser mesh and with our DFT code's change to the finer one added. There is no spin–orbit coupling, and no vibration or temperature. Neighbours are listed out to 3.12 Å, or to 1.22 times the nearest one's distance if that is more.", "known_errors": "Against measured intrinsic, I2 and single Shockley faults in 20 semiconductors, the median error was 10% (6 mJ/m²) in r²SCAN, 11% in HSE06, 18% in PBEsol and 29% in LDA. r²SCAN missed by a factor of 1.7 to 4.6 in ZnO, where it was low, and in GaN, InN, BeO, ZnS and ZnSe, where it was high. Other stackings' energies weren't checked. Cells half as long again moved 14 faults' energies by 1.2 mJ/m² (0.5%) on average, and at most by 9 (2.5%). The effect of strain or of carriers hasn't been checked against measurements.", "fault_energy_mJ_per_m2": {"r2SCAN": 7.0, "HSE06": 6.2, "PBEsol": 7.3, "LDA": 8.4, "r2SCAN in VASP": 7.2}, "agreement": "The methods agree on the sign. They span 2.2, or 30% of their mean size.", "band_edges": {"about": "These are one-electron levels of the repeated cell, with no exciton. Each shift is from the perfect crystal's edge, aligned by the atoms' potentials midway between faults, and a narrowing over the gap means that the bands overlap. r²SCAN looked for the edges at the crystal's valleys and along lines of the plane's zone, and the other functionals took its best k-points, which are in the cell's first two reciprocal vectors. A share is a level's within 4 Å of a fault's middle, where 20% of the atoms lie. A level that the fault binds weakly or repels depends on the faults' spacing, and on the field that their steps of potential leave between them. A shift away from the gap comes from the repetition, and a lone fault has none. Against 12 measured falls of an exciton's energy at stacking faults, HSE06's narrowing had a median error of 23% (0.03 eV). It was within 15% for six of seven faults in 4H-SiC and 78% too large for the (4,1) fault, and 31 to 52% too small in GaN, ZnO and GaAs. Other boundaries' levels weren't checked. Cells half as long again moved five narrowings by 0.02 eV (14%) on average, and more than doubled 3C-SiC's, which is polar.", "HSE06": {"perfect_gap_eV": 1.088, "narrowing_eV": -0.003, "last_filled_level": {"shift_eV": 0.005, "share_near_a_fault": 0.24, "k_in_the_plane": [0.0, 0.0]}, "first_empty_level": {"shift_eV": 0.008, "share_near_a_fault": 0.19, "k_in_the_plane": [0.0, 0.0]}}, "r2SCAN": {"perfect_gap_eV": 0.775, "narrowing_eV": -0.004, "last_filled_level": {"shift_eV": 0.004, "share_near_a_fault": 0.24, "k_in_the_plane": [0.0, 0.0]}, "first_empty_level": {"shift_eV": 0.008, "share_near_a_fault": 0.18, "k_in_the_plane": [0.0, 0.0]}}, "TASK": {"perfect_gap_eV": 1.528, "narrowing_eV": -0.005, "last_filled_level": {"shift_eV": 0.004, "share_near_a_fault": 0.23, "k_in_the_plane": [0.0, 0.0]}, "first_empty_level": {"shift_eV": 0.008, "share_near_a_fault": 0.18, "k_in_the_plane": [0.0, 0.0]}}, "agreement_on_the_narrowing": "Every method is within 0.01 of zero."}, "rise_in_an_electron's_potential_energy_across_the_fault_towards_the_cation_face_eV": {"r2SCAN": 0.011, "HSE06": 0.014, "PBEsol": 0.008, "LDA": 0.005}, "at_the_fault_r2SCAN": {"energy_for_each_cell_of_the_plane_meV": 6.6, "area_of_that_cell_ang2": 15.11, "on_the_coarser_mesh_mJ_per_m2": 6.8, "expansion_along_the_normal_ang": 0.004, "layers_by_cubic_or_hexagonal_stacking": "ccccchccccccccchcccc", "nearest_inequivalent_atoms": [{"element": "In", "height_ang": -4.82, "stacking": "cubic", "neighbours_ang": "3 P at 2.577, 1 P at 2.604", "bader_charge_e": 0.97}, {"element": "P", "height_ang": -2.22, "stacking": "cubic", "neighbours_ang": "3 In at 2.577, 1 In at 2.604", "bader_charge_e": -0.98}, {"element": "In", "height_ang": -1.31, "stacking": "hexagonal", "neighbours_ang": "3 P at 2.577, 1 P at 2.612", "bader_charge_e": 0.97}, {"element": "P", "height_ang": 1.31, "stacking": "hexagonal", "neighbours_ang": "3 In at 2.576, 1 In at 2.612", "bader_charge_e": -0.98}, {"element": "In", "height_ang": 2.21, "stacking": "cubic", "neighbours_ang": "3 P at 2.576, 1 P at 2.604", "bader_charge_e": 0.98}, {"element": "P", "height_ang": 4.82, "stacking": "cubic", "neighbours_ang": "3 In at 2.577, 1 In at 2.604", "bader_charge_e": -0.97}]}, "perfect_crystal_r2SCAN": {"space_group": "F-43m (216)", "unstrained_cell_to_which_the_indices_refer": {"a_ang": 5.907, "b_ang": 5.907, "c_ang": 5.907, "alpha": 90.0, "beta": 90.0, "gamma": 90.0}, "bulk_modulus_at_fixed_shape_and_sites_GPa": 68, "unstrained_gap_eV": 1.03, "stress_xx_yy_zz_GPa_tension_positive": [1.0, 1.0, 3.7], "atoms": [{"element": "P", "neighbours_ang": "3 In at 2.577, 1 In at 2.605", "bader_charge_e": -0.97}, {"element": "In", "neighbours_ang": "3 P at 2.577, 1 P at 2.605", "bader_charge_e": 0.97}]}, "structure_r2SCAN": {"space_group": "P6_3mc (186)", "cell_ang": [[4.177, 0.0, 0.0], [2.088, 3.617, 0.0], [0.0, 0.0, 70.262]], "atoms_ang": ["In 0.000 0.000 -0.004", "P 0.000 0.000 2.601", "In 4.177 2.411 3.508", "P 4.177 2.411 6.113", "In 2.088 1.206 7.021", "P 2.088 1.206 9.626", "In 0.000 0.000 10.533", "P 0.000 0.000 13.138", "In 4.177 2.411 14.046", "P 4.177 2.411 16.650", "In 2.088 1.206 17.560", "P 2.088 1.206 20.171", "In 4.177 2.411 21.078", "P 4.177 2.411 23.682", "In 0.000 0.000 24.589", "P 0.000 0.000 27.194", "In 2.088 1.206 28.101", "P 2.088 1.206 30.706", "In 4.177 2.411 31.614", "P 4.177 2.411 34.219", "In 0.000 0.000 35.127", "P 0.000 0.000 37.732", "In 2.088 1.206 38.639", "P 2.088 1.206 41.244", "In 4.177 2.411 42.152", "P 4.177 2.411 44.757", "In 0.000 0.000 45.664", "P 0.000 0.000 48.269", "In 2.088 1.206 49.176", "P 2.088 1.206 51.780", "In 4.177 2.411 52.691", "P 4.177 2.411 55.302", "In 2.088 1.206 56.209", "P 2.088 1.206 58.812", "In 0.000 0.000 59.720", "P 0.000 0.000 62.325", "In 4.177 2.411 63.232", "P 4.177 2.411 65.837", "In 2.088 1.206 66.745", "P 2.088 1.206 69.350"]}, "run_times": ["r²SCAN relaxation of the perfect crystal, in our DFT code (2 atoms): 7 s on 8 vCPUs (AMD EPYC).", "r²SCAN relaxation of a fault, with single points of it and of the perfect crystal, in our DFT code (40 atoms): 236 s on 16 vCPUs (AMD EPYC).", "HSE06 single points on r²SCAN's structures, in our DFT code (40 atoms): 575 s on 16 vCPUs (AMD EPYC).", "PBEsol search for the perfect crystal's volume, in our DFT code (2 atoms): 4 s on 8 vCPUs (AMD EPYC).", "PBEsol single points on r²SCAN's structures, in our DFT code (40 atoms): 326 s on 16 vCPUs (Intel Xeon).", "LDA search for the perfect crystal's volume, in our DFT code (2 atoms): 4 s on 8 vCPUs (AMD EPYC).", "LDA single points on r²SCAN's structures, in our DFT code (40 atoms): 92 s on 16 vCPUs (AMD EPYC).", "TASK single points on r²SCAN's structures, in our DFT code (40 atoms): 220 s on 16 vCPUs (AMD EPYC)."]}